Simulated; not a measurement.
{"formula": "TiNi", "space_group": "Pm-3m", "property": "the elastic constants, and the bulk, shear and Young's moduli", "method": {"name": "small strains, starting from the crystal as relaxed in LDA", "program": "our DFT code", "run_in": "LDA", "as_run": ["Our DFT code strained the relaxed crystal, in LDA."], "in_general": "The cell is strained slightly along each independent direction, its atoms are relaxed, and the elastic constants are read from the stresses, in the ground state's own method and magnetic order. The moduli are Hill's means for a dense polycrystal at 0 K. They say how a perfect crystal gives at first, and nothing of when it yields or breaks. Our DFT code, VASP or ABINIT gives the forces and stresses, and our own scripts fit the constants to them. Outside our DFT code they also relax the atoms, and they correct VASP's stress for its cutoff."}, "notes": ["Our DFT code strained the relaxed crystal, in LDA."], "caution": "Some of these results are doubtful; see the notes after them.", "values": {"bulk_modulus_in_GPa": 191, "shear_modulus_in_GPa": 25, "Young's_modulus_in_GPa": 71}, "structure": {"cell": {"a": 2.938}, "sites": [["Ti", "1a", 0, 0, 0], ["Ni", "1b", 0.5, 0.5, 0.5]], "relaxed_in": "LDA", "starting_structure": "a calculated one from the Materials Project"}, "notes_on_the_results": {"notes": ["Elastic constants in GPa (atoms relaxed under strains of about 2%): C₁₁ = 201, C₁₂ = 186, C₄₄ = 52.2.", "A polycrystal, by Hill's mean: bulk modulus 191 GPa, shear modulus 24.6 GPa, Young's modulus 70.8 GPa, Poisson's ratio 0.44. The crystal is so anisotropic that the mean is only a rough guide, since Reuss's and Voigt's bounds put the shear modulus between 15.0 and 34.2 GPa."]}, "run_times": {"this_calculation": ["Our DFT code, LDA relaxation in a fixed cell for the elastic constants, 2 runs (2 atoms, 28×28×28 k-mesh, 1 step): 5 to 12 s each on 16 vCPUs."]}}